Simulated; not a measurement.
{"formula": "Ba2Mg5Zn5", "space_group": "Pmmm", "property": "plasma frequency and Fermi velocity", "method": {"name": "r²SCAN", "program": "The DFT code and BoltzTraP2 26.3.1", "known_error": "In our tests on 28 metals, its plasma frequencies missed the measured ones by 13% in the median and were mostly too high, most of all in the magnets Fe and FeSn, at 1.7 and 2.6 times the measured."}, "notes": ["BoltzTraP2 interpolated the bands from 5850 irreducible k-points. The sums over the Fermi surface are at 300 K, without spin–orbit coupling. The plasma frequency is Drude's, unscreened. All electrons are taken to have one mean free path λ, which isn't calculated. Correlations that make electrons heavier are left out."], "values": {"plasma_frequency_eV": 4.45, "rms_fermi_velocity_1e5_m_per_s": 5.87, "resistivity_times_mean_free_path_1e-16_ohm_m2": 15.8, "lowest_plasma_frequency_eV": 3.65, "highest_plasma_frequency_eV": 5.7, "resistivity_times_mean_free_path_along_best_axis_1e-16_ohm_m2": 10.7, "resistivity_times_mean_free_path_along_worst_axis_1e-16_ohm_m2": 21.0}, "structure": {"cell": {"a": 4.47, "b": 6.329, "c": 10.214}, "sites": [["Ba", "1a", 0, 0, 0], ["Ba", "1g", 0, 0.5, 0.5], ["Mg", "1d", 0.5, 0, 0.5], ["Mg", "4v", 0.5, 0.2557, 0.2403], ["Zn", "1f", 0.5, 0.5, 0], ["Zn", "2q", 0, 0, 0.3349], ["Zn", "2r", 0, 0.5, 0.1383]], "relaxed_in": "r²SCAN", "starting_structure": "a calculated one from the Alexandria database"}, "ground_state": {"method": "r²SCAN", "program": "dft", "energy_above_hull_meV_per_atom": 24, "magnetic_order": "none"}, "notes_on_the_results": {"notes": ["The plasma frequency is 5.70 eV along a, 3.69 along c and 3.65 along b, with a root mean square of 4.45. On their own k-mesh, these sums have 0.53 states per eV and atom at the Fermi level.", "The resistivity times λ is 10.7 × 10⁻¹⁶ Ω m² along a, 20.4 along b and 21.0 along c, with a harmonic mean of 15.8."]}, "run_times": {"this_property": ["r²SCAN single point with band energies, 14 runs (12 atoms, 168 k-points): from 10 s (bands at 64 k-points) to 65 s (bands at 1,950 k-points) on 16 vCPUs (AMD EPYC), summing to 6.8 min.", "BoltzTraP2, band interpolation and Boltzmann transport, 5 runs (12 atoms): from 5 s (9 bands, 64 irreducible k-points) to 39 s (8 bands, 2,205 irreducible k-points) on 4 vCPUs (AMD EPYC), summing to 71 s.", "BoltzTraP2, band interpolation and Boltzmann transport (12 atoms, 9 bands, 5,850 irreducible k-points): 1.8 min on 32 vCPUs (Intel Xeon).", "Together these used 2.8 vCPU-hours."]}}